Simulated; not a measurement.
{"formula": "La2FeCo3", "space_group": "Cm", "property": "electric field gradients and quadrupole couplings", "method": {"name": "r²SCAN", "program": "dft", "known_error": "In our tests on 74 crystals, none a known magnet or with a U, 83 quadrupole couplings lay typically 10% from the measured ones, but small ones can be far off, and in four salts with nearly degenerate d orbitals Fe's Mössbauer splittings were mostly 1.6 to 3 times too large."}, "notes": ["The gradients are for atoms at rest. Vzz is the tensor's principal value of largest size. A coupling is the size of eQVzz/h, for the isotope's tabulated quadrupole moment Q (Stone, IAEA, INDC(NDS)-0833, 2021). A site's number counts its element's sites in the structure's order.", "The gradients are those of the magnetic state, whose order, uneven filling of the orbitals or slight distortion can give a site a gradient or an asymmetry that the structure's symmetry forbids. Where it makes a site's atoms differ, the largest is given. An NQR line leaves out the hyperfine field of that order, which would split it.", "The remaining notes are on the crystal's structure and ground state.", "r²SCAN puts the magnetic metals Cr, Fe and Co too low in energy beside many of their compounds, so one that has been made can seem unstable, most of all where that element is among its competing phases.", "r²SCAN can give a metal moments that are too large, or that the real one lacks, and can choose the wrong order."], "caution": "Some of these results are doubtful; see the notes after them.", "values": {"sites": {"La1": {"Vzz_1e21_V_per_m2": -8.11, "asymmetry": 0.49, "isotope": "139La", "quadrupole_coupling_size_MHz": 40.4, "highest_NQR_line_MHz": 8.44}, "La2": {"Vzz_1e21_V_per_m2": -7.8, "asymmetry": 0.76, "isotope": "139La", "quadrupole_coupling_size_MHz": 38.8, "highest_NQR_line_MHz": 7.81}, "Fe": {"Vzz_1e21_V_per_m2": -4.15, "asymmetry": 0.05}, "Co1": {"Vzz_1e21_V_per_m2": 3.04, "asymmetry": 0.27, "Vzz_axis": "at 52° to its shortest bond (to Fe)", "isotope": "59Co", "quadrupole_coupling_size_MHz": 30.8, "highest_NQR_line_MHz": 6.56}, "Co2": {"Vzz_1e21_V_per_m2": 2.47, "asymmetry": 0.79, "Vzz_axis": "at 72° to its shortest bond (to Fe)", "isotope": "59Co", "quadrupole_coupling_size_MHz": 25.0, "highest_NQR_line_MHz": 5.01}}}, "structure": {"cell": {"a": 8.491, "b": 5.258, "c": 5.283, "beta": 119.35}, "sites": [["La", "2a", 0, 0, 0], ["La", "2a", 0.256, 0, 0.7303], ["Fe", "2a", 0.6186, 0, 0.3865], ["Co", "2a", 0.6305, 0, 0.8632], ["Co", "4b", 0.3694, 0.2589, 0.3624]], "relaxed_in": "r²SCAN", "starting_structure": "a guess, made by putting other elements into another crystal's structure, and relaxing or resizing it with learned potentials"}, "ground_state": {"method": "r²SCAN", "program": "dft", "energy_above_hull_meV_per_atom": 210, "magnetic_order": "antiferromagnetic"}, "notes_on_the_results": {"notes": ["By Löwdin's projections, Co1's d orbitals hold 7.88 electrons, and dxy + dx²−y² − (dxz + dyz)/2 − dz² is −0.08, with z along the axis of Vzz; Co2's d orbitals hold 7.80 electrons, and dxy + dx²−y² − (dxz + dyz)/2 − dz² is −0.08, with z along the axis of Vzz. These counts move charge from anions to cations, so they compare only between sites with like neighbours, and to about 0.03 electron. A positive imbalance makes Vzz more positive, but uneven p orbitals, which aren't counted, often outweigh it.", "At La1, La2 and Fe, a coarser mesh of k-points may change the gradient by up to a quarter, or by 0.04 × 10²¹ V/m² where it is small.", "The remaining notes are on the crystal's structure and ground state.", "The crystal's relaxation began in space group R-3m with 6 atoms in the primitive cell, and didn't keep that symmetry.", "Against the structure on which the magnetic orders were first compared, the lowest one's relaxation strains the crystal by up to 5.0% and shifts atoms by up to 0.13 Å."]}, "run_times": {"this_property": ["r²SCAN single point with electric field gradients, 2 runs (12 atoms, spin-polarised): 96 s (500 k-points) and 4.7 min (960 k-points) on 16 vCPUs (Intel Xeon).", "r²SCAN single point (12 atoms, 500 k-points, spin-polarised): 2.2 min on 16 vCPUs (Intel Xeon).", "Together these used 2.3 vCPU-hours."]}}